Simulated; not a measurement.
{"material": "amorphous SiO₂/largely crystalline HfO₂ with an oxide layer of 50% Gd and 50% Sm, at 3.6×10¹⁴ cations/cm²", "family": "thinner and thicker dipole layers between amorphous silica and largely crystalline hafnia", "design": {"dopant": "Sm", "codopant": "Gd", "share": 50, "cations": 4}, "added_cations_1e14_per_cm2": {"Gd": 1.81, "Sm": 1.81}, "method": "Learned potentials made this structure. NEP89 quenched the two films, and PET-MAD relaxed them, and then, with every mass set to 25 u, melted the middle of the stack at 5000 K, held it at 3200 K for 4.5 ps, cooled it to 1400 K in 9 ps and then to 100 K, and relaxed it. r²SCAN in VASP at 420 eV (PAW, Γ point, dipole correction) then relaxed it for up to 12 steps, towards 0.12 eV/Å. Atoms tagged 0 stayed where the potentials put them, and those tagged 2 moved as one body. A threshold shift is the vacuum step of a blank, which is the same stack with a layer of HfO₂, less this stack's. The learned potential is poor for open 4f shells, so it melted Y in place of Gd, and only the DFT relaxation tells the two apart. There Gd is trivalent, with its 4f electrons held in the core, so their levels are left out of the gap. The learned potential is poor for open 4f shells, so it melted Y in place of Sm, and only the DFT relaxation tells the two apart. There Sm is trivalent, with its 4f electrons held in the core, so their levels are left out of the gap. Our DFT code has no PAW file of Eu, Gd or Yb with 4f in the core, so VASP calculated these cells. The undoped ones are our DFT code's. The blank's layer has as many cations as this one. What HSE06 adds to the blank is taken from a blank with eight. No cell was tested for whether bonds still join the silica to the hafnia.", "check_against_measurements": "At this dose the method failed its check. With La, Al and Y, mean shifts from the blank were 0.165 V off, where predicting no shift gives 0.166, though the three came out in the measured order. From the stack with no layer, which wasn't the check's zero, they were 0.05 V off. The measured values were interpolated or scaled from other doses, and the other elements and quantities are unchecked at this one. Measured with Gd alone, in other stacks: about −0.35 V from a cap of unknown dose, though +0.11 V without the gate's silicon overlayer (Caraveo-Frescas et al., Applied Physics Letters, 2012). No measured shift was compared for Sm.", "limits": "There is no silicon channel, gate metal or fixed charge, and the layer was put at the interface by hand. The potentials have no explicit long-range electrostatics. PET-MAD's energies favour large dipoles more than r²SCAN's do, so it probably exaggerates differences between layers. The slab's free faces can set its gap. The melt's height is fixed by an assumed volume for each oxide, which the added thickness mostly repeats.", "note": "This is one small glass. Its step scatters from glass to glass by 0.6 to 1.2 V, depending on the layer, so only the mean of many is a prediction. A state's shares are of its weight inside VASP's PAW spheres, and another division would give other shares.", "caution": "Some of these results are doubtful; see the notes after them.", "zero_of_the_shifts": "The blank only adds HfO₂ to HfO₂, which should shift nothing, yet its vacuum step lies 0.21 ± 0.05 V from that of the stack with no layer, for an unknown cause. So the zero of these shifts is unsure by about that much, and those from the blank were mostly more negative than the measured ones.", "threshold_shift_of_all_cells_V": {"mean": -0.301, "standard_error": 0.076, "cells": 128, "mean_from_the_stack_with_no_layer": -0.088}, "r2SCAN": {"vacuum_step_hafnia_less_silica_eV": -2.244, "slab_gap_eV": 3.561, "highest_filled_state_shares": {"Si": 0.0, "O": 0.96, "Hf": 0.01, "Sm": 0.0, "Gd": 0.03}, "lowest_empty_state_shares": {"Si": 0.0, "O": 0.14, "Hf": 0.86, "Sm": 0.0, "Gd": 0.0}, "threshold_shift_V": 0.658, "largest_force_left_eV_per_angstrom": 0.118, "dopants": {"Gd": {"effective_coordination_number": 5.28, "oxygen_bond_angstrom": 2.298, "share_of_its_oxygens_on_Si": 0.25, "share_of_its_oxygens_on_Hf": 0.83}, "Sm": {"effective_coordination_number": 3.88, "oxygen_bond_angstrom": 2.243, "share_of_its_oxygens_on_Si": 0.38, "share_of_its_oxygens_on_Hf": 0.62}}, "Si_O_Si_bridges": 44, "oxygens_on_one_Si": 8, "O_O_bonds": 0}, "structure_from_the_learned_potentials": {"cell_angstrom": [10.5, 10.5, 28.0], "elements": "Si Si Si Si O Si O O O O O O O O Si O Si O O O O Si Si O Si O Si Si O Si O Si O O Si O O Si Si O Si O O O Si O Si O O O O O O O O Si O O O Si O O O O O O Si O O O Si O O O O Hf Hf Hf O O Hf O Hf O Hf O O Hf O O Hf Hf O O Hf Hf O O Hf Hf O O O O Hf O O Hf O Hf O O Hf O O O O O O O Hf O O O O Hf Hf O O O O O Hf Hf O O O O O O O O Hf Hf O O O Sm O O O Sm Gd Gd", "tags": "1011010101001010100110011001000000101001000111001101111100101101010111101222222221111221111221211111112211122121212122121112112122111222121222221111111111", "positions_angstrom": [[5.971, 1.249, 10.78], [0.029, 0.477, 6.287], [3.43, 2.247, 11.646], [1.349, 1.1, 9.938], [0.359, 4.674, 5.648], [10.022, 3.553, 10.869], [9.82, 3.483, 7.67], [7.22, 0.571, 11.55], [0.684, 6.24, 7.858], [6.755, 8.45, 11.188], [0.181, 1.954, 5.636], [3.672, 9.9, 7.939], [9.647, 6.714, 12.733], [10.15, 7.222, 5.659], [4.961, 3.72, 9.52], [7.643, 7.976, 5.737], [10.342, 6.074, 9.28], [6.54, 6.491, 7.535], [8.519, 3.264, 5.367], [5.435, 0.265, 9.598], [10.416, 7.405, 10.269], [5.299, 6.483, 8.547], [2.772, 0.63, 7.338], [2.193, 8.648, 17.615], [7.862, 9.617, 11.132], [7.267, 3.893, 7.589], [9.726, 9.904, 8.808], [2.886, 6.855, 15.273], [4.418, 3.445, 8.038], [9.18, 8.419, 6.164], [9.658, 9.838, 5.488], [4.358, 3.107, 6.468], [4.987, 6.878, 5.456], [2.139, 1.494, 8.566], [1.374, 8.422, 14.212], [1.559, 10.446, 6.496], [4.944, 6.51, 11.953], [0.732, 6.16, 6.228], [6.57, 6.749, 5.947], [5.245, 8.044, 8.947], [3.713, 6.039, 6.119], [9.44, 8.628, 7.783], [3.912, 6.239, 7.723], [3.761, 3.498, 10.614], [4.533, 9.428, 9.364], [2.473, 0.734, 16.826], [8.556, 4.02, 8.544], [9.779, 0.637, 7.732], [6.126, 2.691, 10.018], [2.922, 8.496, 14.94], [2.232, 6.563, 5.726], [0.368, 2.212, 10.521], [5.478, 5.261, 9.596], [1.094, 8.461, 12.616], [8.643, 3.323, 9.991], [10.22, 7.903, 11.85], [7.074, 5.351, 5.296], [8.817, 5.601, 8.867], [9.702, 3.752, 12.418], [9.993, 3.36, 6.059], [0.355, 4.823, 10.212], [2.531, 1.034, 11.058], [3.708, 4.437, 5.771], [0.572, 10.163, 9.714], [3.584, 1.677, 6.379], [4.214, 6.271, 14.616], [7.146, 3.866, 5.965], [7.65, 2.893, 18.972], [4.188, 8.982, 10.949], [8.367, 9.927, 9.631], [5.284, 8.087, 11.883], [5.812, 2.971, 5.734], [2.847, 6.126, 16.746], [0.68, 6.714, 22.651], [7.684, 6.714, 22.644], [4.183, 0.095, 21.173], [5.932, 2.759, 22.274], [7.683, 0.097, 21.175], [5.933, 4.23, 20.881], [9.435, 6.758, 20.688], [9.432, 2.759, 22.28], [5.366, 8.145, 16.679], [6.214, 7.328, 14.867], [0.593, 4.061, 15.24], [0.674, 9.932, 17.037], [5.934, 6.758, 20.688], [9.433, 4.23, 20.89], [7.612, 4.271, 17.512], [9.244, 5.662, 16.986], [4.15, 5.6, 18.962], [0.408, 4.33, 17.216], [7.683, 5.345, 21.171], [7.679, 3.907, 22.701], [0.732, 5.895, 18.817], [0.683, 5.347, 21.176], [9.364, 1.719, 18.586], [5.782, 0.263, 17.072], [7.704, 0.382, 19.015], [2.391, 1.889, 18.586], [5.955, 1.651, 18.552], [9.248, 3.163, 17.032], [7.835, 8.173, 15.406], [2.429, 1.51, 20.691], [2.432, 9.483, 20.89], [4.364, 4.241, 17.115], [4.228, 2.85, 18.666], [2.894, 2.966, 12.961], [0.681, 0.097, 21.177], [5.934, 1.507, 20.691], [5.856, 6.992, 18.503], [2.429, 6.761, 20.693], [0.736, 0.403, 18.973], [4.183, 5.346, 21.172], [7.62, 5.585, 19.073], [4.184, 6.712, 22.646], [9.964, 8.497, 17.675], [9.432, 9.481, 20.885], [4.184, 3.904, 22.699], [4.082, 0.36, 19.027], [5.934, 9.479, 20.884], [4.087, 9.629, 17.396], [2.35, 3.477, 17.155], [6.916, 5.5, 14.144], [0.682, 1.464, 22.651], [6.005, 5.612, 16.996], [9.262, 6.939, 18.566], [2.432, 2.759, 22.277], [4.892, 1.581, 11.965], [7.681, 9.156, 22.701], [0.68, 9.157, 22.702], [0.576, 2.948, 18.772], [9.482, 0.546, 16.935], [2.593, 6.966, 18.623], [2.431, 8.009, 22.278], [4.183, 9.154, 22.7], [0.683, 3.907, 22.704], [1.343, 6.781, 14.65], [7.683, 1.464, 22.65], [4.259, 8.201, 18.915], [4.182, 1.462, 22.645], [2.433, 4.232, 20.887], [9.432, 1.51, 20.694], [5.933, 8.008, 22.274], [9.432, 8.008, 22.274], [9.2, 9.181, 11.921], [5.55, 8.532, 13.438], [0.565, 9.514, 15.056], [9.35, 5.137, 13.969], [4.12, 3.711, 15.211], [6.082, 3.056, 16.998], [7.538, 8.055, 18.553], [2.278, 2.683, 15.005], [4.953, 4.794, 13.252], [7.762, 9.584, 16.994]]}, "structure_after_r2SCAN": {"cell_angstrom": [10.5, 10.5, 28.0], "elements": "Si Si Si Si O Si O O O O O O O O Si O Si O O O O Si Si O Si O Si Si O Si O Si O O Si O O Si Si O Si O O O Si O Si O O O O O O O O Si O O O Si O O O O O O Si O O O Si O O O O Hf Hf Hf O O Hf O Hf O Hf O O Hf O O Hf Hf O O Hf Hf O O Hf Hf O O O O Hf O O Hf O Hf O O Hf O O O O O O O Hf O O O O Hf Hf O O O O O Hf Hf O O O O O O O O Hf Hf O O O Sm O O O Sm Gd Gd", "tags": "1011010101001010100110011001000000101001000111001101111100101101010111101222222221111221111221211111112211122121212122121112112122111222121222221111111111", "positions_angstrom": [[5.95, 1.266, 10.764], [0.029, 0.477, 6.287], [3.392, 2.204, 11.578], [1.329, 1.093, 9.918], [0.359, 4.674, 5.648], [10.017, 3.557, 10.869], [9.82, 3.483, 7.67], [7.211, 0.625, 11.54], [0.684, 6.24, 7.858], [6.611, 8.543, 11.212], [0.181, 1.954, 5.636], [3.672, 9.9, 7.939], [9.472, 6.708, 12.522], [10.15, 7.222, 5.659], [4.971, 3.732, 9.505], [7.643, 7.976, 5.737], [10.337, 6.078, 9.261], [6.54, 6.491, 7.535], [8.519, 3.264, 5.367], [5.437, 0.257, 9.598], [10.39, 7.456, 10.174], [5.299, 6.483, 8.547], [2.772, 0.63, 7.338], [1.542, 8.738, 17.406], [7.774, 9.649, 11.096], [7.267, 3.893, 7.589], [9.726, 9.904, 8.808], [2.454, 6.974, 15.109], [4.418, 3.445, 8.038], [9.18, 8.419, 6.164], [9.658, 9.838, 5.488], [4.358, 3.107, 6.468], [4.987, 6.878, 5.456], [2.139, 1.494, 8.566], [1.029, 8.611, 14.103], [1.559, 10.446, 6.496], [4.759, 6.567, 11.794], [0.732, 6.16, 6.228], [6.57, 6.749, 5.947], [5.245, 8.045, 8.951], [3.713, 6.039, 6.119], [9.44, 8.628, 7.783], [3.912, 6.239, 7.723], [3.768, 3.512, 10.613], [4.514, 9.434, 9.324], [1.838, 0.831, 16.589], [8.556, 4.02, 8.544], [9.779, 0.637, 7.732], [6.118, 2.698, 10.006], [2.552, 8.66, 14.907], [2.232, 6.563, 5.726], [0.392, 2.23, 10.522], [5.496, 5.259, 9.591], [0.96, 8.528, 12.494], [8.643, 3.318, 9.988], [10.109, 7.924, 11.732], [7.074, 5.351, 5.296], [8.817, 5.601, 8.867], [9.674, 3.7, 12.422], [9.993, 3.36, 6.059], [0.34, 4.846, 10.228], [2.534, 0.973, 11.0], [3.708, 4.437, 5.771], [0.551, 10.163, 9.726], [3.584, 1.677, 6.379], [3.682, 6.379, 14.309], [7.146, 3.866, 5.965], [7.012, 2.962, 18.68], [4.037, 9.026, 10.86], [8.337, 9.931, 9.606], [5.102, 8.142, 11.811], [5.812, 2.971, 5.734], [2.438, 6.242, 16.563], [0.033, 6.791, 22.362], [7.036, 6.79, 22.355], [3.536, 0.172, 20.884], [5.285, 2.836, 21.985], [7.035, 0.173, 20.886], [5.285, 4.307, 20.592], [8.787, 6.835, 20.399], [8.784, 2.836, 21.991], [4.879, 8.261, 16.46], [5.731, 7.22, 14.773], [0.066, 4.234, 15.116], [0.041, 10.021, 16.831], [5.286, 6.834, 20.399], [8.786, 4.307, 20.6], [6.984, 4.34, 17.222], [8.629, 5.71, 16.748], [3.543, 5.684, 18.74], [-0.217, 4.394, 17.062], [7.036, 5.421, 20.882], [7.031, 3.984, 22.412], [0.115, 5.974, 18.549], [0.036, 5.423, 20.887], [8.708, 1.785, 18.305], [5.102, 0.375, 16.792], [7.052, 0.457, 18.736], [1.777, 1.96, 18.335], [5.308, 1.73, 18.278], [8.627, 3.228, 16.776], [7.383, 7.996, 15.289], [1.782, 1.587, 20.402], [1.784, 9.56, 20.601], [3.727, 4.338, 16.937], [3.604, 2.914, 18.454], [2.729, 2.945, 12.812], [0.033, 0.174, 20.887], [5.287, 1.584, 20.402], [5.249, 7.079, 18.252], [1.781, 6.838, 20.404], [0.085, 0.467, 18.713], [3.535, 5.422, 20.883], [6.983, 5.647, 18.788], [3.537, 6.788, 22.357], [9.345, 8.561, 17.401], [8.784, 9.558, 20.596], [3.536, 3.981, 22.41], [3.43, 0.419, 18.745], [5.286, 9.556, 20.595], [3.464, 9.689, 17.086], [1.734, 3.588, 17.0], [6.412, 5.399, 14.054], [0.034, 1.541, 22.362], [5.391, 5.726, 16.719], [8.621, 7.02, 18.28], [1.785, 2.835, 21.987], [4.853, 1.58, 11.945], [7.034, 9.232, 22.412], [0.032, 9.233, 22.413], [-0.074, 2.985, 18.546], [8.849, 0.61, 16.666], [1.98, 7.073, 18.377], [1.784, 8.086, 21.989], [3.536, 9.23, 22.411], [0.035, 3.984, 22.415], [0.891, 7.005, 14.592], [7.035, 1.541, 22.361], [3.639, 8.275, 18.607], [3.534, 1.539, 22.356], [1.785, 4.308, 20.598], [8.784, 1.587, 20.405], [5.285, 8.084, 21.985], [8.784, 8.085, 21.985], [9.093, 9.19, 11.891], [5.228, 8.544, 13.385], [0.151, 9.722, 14.819], [8.872, 5.21, 13.848], [3.467, 3.886, 15.05], [5.429, 3.157, 16.768], [6.926, 8.131, 18.328], [1.653, 2.717, 14.749], [4.465, 4.797, 13.009], [7.093, 9.635, 16.686]]}, "notes_on_the_results": {"known_limit": "Where our DFT code holds a lanthanide's 4f shell in the core, it uses pslibrary's PAW files with an added f projector. That projector was set by agreement with VASP, so a repeat in VASP isn't wholly independent. "}, "run_times": ["melt and quench of 2 cells with the learned potential PET-MAD, 64 runs (154 atoms): 2,703 to 4,880 s each on 4 vCPUs (AMD EPYC).", "r²SCAN relaxation in VASP, 128 runs (154 atoms): 825 to 3,685 s each on 16 vCPUs (AMD EPYC, Intel Xeon).", "HSE06 single point in VASP, 4 runs (154 atoms): 1,452 to 1,565 s each on 16 vCPUs (AMD EPYC)."]}